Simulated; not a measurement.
{"formula": "EuNi2Si2N", "space_group": "I4/mmm", "property": "electric field gradients and quadrupole couplings", "method": {"name": "r²SCAN", "program": "our DFT code", "known_error": "In our tests on 74 crystals, none a known magnet or with a U, 83 quadrupole couplings lay typically 10% from the measured ones, but small ones can be far off, and in four salts with nearly degenerate d orbitals Fe's Mössbauer splittings were mostly 1.6 to 3 times too large."}, "notes": ["The gradients are for atoms at rest. Vzz is the tensor's principal value of largest size. A coupling is the size of eQVzz/h, for the isotope's tabulated quadrupole moment Q (Stone, IAEA, INDC(NDS)-0833, 2021).", "Spin–orbit coupling is left out, which can move the gradients at and beside Eu. In our tests it moved some heavy elements' by next to nothing, and Bi's in Bi₂Se₃ by over half.", "The gradient at Ni is less sure than the known error says. In our repeats of gradients over 0.3 × 10²¹ V/m² that passed our other checks, our DFT code's and VASP's sizes differed by over a quarter at 17 of 48 sites of Ni and 12 of 44 of Ir, against 4% of all others.", "We haven't compared a gradient at Eu with measurement, so the known error doesn't cover it.", "The gradients are those of the magnetic state, whose order, uneven filling of the orbitals or slight distortion can give a site a gradient or an asymmetry that the structure's symmetry forbids. Where it makes a site's atoms differ, the largest is given. An NQR line leaves out the hyperfine field of that order, which would split it.", "The remaining notes are on the crystal's structure and ground state.", "r²SCAN puts Eu's filled 4f levels too high, which narrows the gap of a compound of divalent Eu or closes it, and its volume can be 5% too small. It also binds trivalent Eu too weakly, by about 0.6 eV for each Eu atom beyond its usual error, in our test against measurement.", "r²SCAN can choose the wrong magnetic order in a metal."], "caution": "Some of these results are doubtful; see the notes after them.", "structure": {"cell": {"a": 3.765, "c": 11.88}, "sites": [["Eu", "2a", 0, 0, 0], ["Ni", "4d", 0, 0.5, 0.25], ["Si", "4e", 0, 0, 0.3546], ["N", "2b", 0, 0, 0.5]], "relaxed_in": "r²SCAN", "starting_structure": "a calculated one, made by putting other elements into a structure from the Materials Project or the Crystallography Open Database and relaxing it with the learned potential PET-OMat"}, "values": {"sites": {"Eu": {"Vzz_1e21_V_per_m2": 6.13, "asymmetry": 0.01, "isotope": "151Eu", "quadrupole_coupling_size_MHz": 134, "highest_NQR_line_MHz": 40.1}, "Ni": {"Vzz_1e21_V_per_m2": -2.78, "asymmetry": 0.01, "isotope": "61Ni", "quadrupole_coupling_size_MHz": 10.9, "highest_NQR_line_MHz": 5.45}, "Si": {"Vzz_1e21_V_per_m2": -0.65, "asymmetry": 0.02}, "N": {"Vzz_1e21_V_per_m2": 0.37, "asymmetry": 0.03, "Vzz_axis": "along c (towards a neighbouring Si)", "isotope": "14N", "quadrupole_coupling_size_MHz": 0.183, "highest_NQR_line_MHz": 0.139}}}, "ground_state": {"method": "r²SCAN", "program": "our DFT code", "energy_above_hull_meV_per_atom": 6, "magnetic_order": "antiferromagnetic", "kind_of_order_is_decided_in_this_method": false}, "notes_on_the_results": {"notes": ["By Löwdin's projections, N's p orbital along the axis of Vzz holds 1.42 electrons, and the two across it 1.48 each on average. These counts move charge from anions to cations, so they compare only between sites with like neighbours, and to about 0.03 electron. In our tests an imbalance of under 0.2 electron followed the gradient poorly.", "At Eu, Ni and Si, a coarser mesh of k-points may change the gradient by up to a quarter, or by 0.04 × 10²¹ V/m² where it is small.", "The remaining notes are on the crystal's structure and ground state.", "The magnetic order is undecided, since the lowest states are too close to rank with confidence."]}, "run_times": {"this_property": ["Our DFT code, r²SCAN single point with electric field gradients, 2 runs (12 atoms, spin-polarised): 52 s (540 k-points) and 98 s (1,152 k-points) on 16 vCPUs (Intel Xeon).", "Our DFT code, r²SCAN single point (12 atoms, 588 k-points, spin-polarised): 54 s on 16 vCPUs (Intel Xeon).", "Together these used 54 vCPU-minutes."]}}